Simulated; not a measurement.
{"formula": "RuCu2Zn8", "space_group": "C2/m", "property": "orbital make-up of the electronic states", "method": {"name": "r²SCAN, with Löwdin's projections of the states", "program": "our DFT code", "known_error": "In our tests on 61 crystals, our DFT code and VASP agreed within 0.05 eV on a centre and 1 point on a share nine times in ten, but another choice of orbitals often changes a share by 10 to 60% of itself, and typically moves a centre by 0.1 eV, or by 0.3 for an early metal's d and 0.7 for a metal's p."}, "notes": ["Our DFT code projects the states on free atoms' orbitals, made orthogonal by Löwdin's method, and our own script averages over energy, so counts and shares are approximate.", "A shell's centre is the mean energy of the middle 80% of its filled states, over all its element's atoms, and its marks are the means around their 10% and 90% points. Its count includes its share of the bonds, so a formally empty shell has one too.", "In our tests against measurement (in arXiv:1505.05245 and arXiv:2007.11150), r²SCAN put the d states of Zn and Cd 1.6 to 3.2 eV too high.", "Energies are from the Fermi level, and states are counted down to −12 eV, or −17 for Zn 3d. A shell may have gaps between its marks, so its centre is a mean and needn't be a level. Weight in a distant band can pull a mark far out, and the centre too.", "Densities of states are of both spins, and are converged to about 5%, except beside narrow peaks and in dips. Those at the Fermi level are averaged over about 0.1 eV, so beside a steep edge they take in its tail."], "caution": "Some of these results are doubtful; see the notes after them.", "values": {"filled_shells": {"Ru 4d": {"electrons_per_atom": 8.1, "centre_eV": -2.2, "lower_mark_eV": -5.2, "upper_mark_eV": -0.8}, "Cu 3d": {"electrons_per_atom": 9.8, "centre_eV": -3.53, "lower_mark_eV": -4.6, "upper_mark_eV": -2.8}, "Zn 3d": {"electrons_per_atom": 10.0, "centre_eV": -7.82, "lower_mark_eV": -8.5, "upper_mark_eV": -7.2}}, "states_at_the_fermi_level_per_eV_per_atom": 0.26, "mean_states_per_eV_per_atom_in_ranges_from_the_fermi_level": {"−1.5 to 0 eV": 0.33, "−0.3 to 0 eV": 0.25, "0 to 0.3 eV": 0.29, "0 to 1.5 eV": 0.27}, "shares_at_the_fermi_level_percent": {"Ru 4d": 23, "Cu 3d": 4, "Zn 3d": 2, "the rest": 71}, "states_at_the_fermi_level_per_eV_per_atom_of_its_element": {"Ru 4d": 0.66, "Cu 3d": 0.057, "Zn 3d": 0.007}}, "structure": {"cell": {"a": 13.799, "b": 3.638, "c": 6.088, "beta": 107.54}, "sites": [["Ru", "2a", 0, 0, 0], ["Cu", "4i", 0.2697, 0, 0.3592], ["Zn", "4i", 0.0972, 0, 0.4572], ["Zn", "4i", 0.1813, 0, 0.9079], ["Zn", "4i", 0.3612, 0, 0.8149], ["Zn", "4i", 0.4547, 0, 0.2716]], "relaxed_in": "r²SCAN", "starting_structure": "a calculated one from the Alexandria database"}, "ground_state": {"method": "r²SCAN", "program": "our DFT code", "energy_above_hull_meV_per_atom": 55, "magnetic_order": "ferromagnetic", "kind_of_order_is_decided_in_this_method": false}, "notes_on_the_results": {"notes": ["Within 1.5 eV of the Fermi level the density of states, per eV and atom and averaged over about 0.1 eV, is highest (0.62) at the lower end of that range. Within 1.5 eV of the Fermi level it is lowest (0.23) at the upper end of that range.", "The rest of the states lies in shells that aren't named, such as most elements' outer s, or in no orbital, as between the atoms. At the Fermi level it is so large that the named shells are a poor description. Most metals' empty p shells aren't projected on, so their neighbours' counts and shares take in part of that weight.", "The remaining notes are on the crystal's structure and ground state.", "Started from a learned potential's guess instead, DFT relaxes the crystal into another form, with space group Immm and 13.60 Å³ per atom, which is 5 meV per atom lower.", "The magnetic order is undecided, since the lowest states are too close to rank with confidence. DFT often gives a metal weak moments that the real one lacks, so this one's may not be real.", "The ground state leaves out spin–orbit coupling, which is strong on Ru, and can change or remove the moments, and with them the order and any gap."]}, "run_times": {"this_property": ["Our DFT code, r²SCAN single point with density of states (11 atoms, 600 k-points, 4,332-point k-mesh for the density of states, spin-polarised): 2.6 min on 16 vCPUs (AMD EPYC)."]}}